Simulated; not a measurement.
{"series": "On fluorinated wurtzite ZnO(10-10), with 11.9 F per nm², one Zn atom takes one tfac after another", "what_changes": "their number", "about": "These values are gathered from the members' own records, and the series may have further members that aren't given here. A pair of members is compared in the methods that have both. The methods disagree on it if two put it in opposite orders, each by more than any stated margin, and it's otherwise too close to tell if one is within that margin. Signs are counted likewise. A percentage is null where the mean size is within the margin. Agreement between methods doesn't show that they're right.", "quantities": [{"quantity": "the energy to take up the last ligand from its acid, in eV", "methods_and_checks": ["A model of a step in thermal atomic layer etching. Materials and reagents are varied systematically, so this pair needn't be a known or workable etch. Each value is the energy of its equation's right side less the left, so a large positive one is a very unfavourable step. What isn't in square brackets is a gas. Each gas is the one written molecule, though some would condense or form dimers, as those of Al and Ga do strongly. Plane-wave PAW DFT, with no zero-point terms. Learned potentials proposed the structures, r²SCAN+rVV10 converged them, and any other method is a single point on those. RPBE has no dispersion term, so can put a state that dispersion binds, as it does a large adsorbed molecule, far too high. This sort missed our check against the temperatures at which chlorosilanes and TiCl₄ begin to etch fluoride powders, which tests only an order. Over 17 cases, the energy of an atom's whole removal from one flat face in r²SCAN+rVV10 put 28 of 38 like pairs (74%) in the measured order, where the mark was 75% and chance gives 50%. Those cases rest on seven slabs, and no other ligand or sort of surface was tested. With two or more ligands on the atom, one search alone can miss a far lower form. "], "members": [{"member": "1", "note": "[surface] + Htfac → [Zn with 1 tfac] + HF. With 1 tfac, 1 of the surface's own O has changed site. That state's energy includes this, on which the methods can differ much. tfac is trifluoroacetylacetonate. The whole face can rebuild to a lower form.", "r²SCAN+rVV10": -0.95, "HSE06-D3(BJ)": -0.75, "rev-vdW-DF2": -0.59, "RPBE": 0.61, "ωB97M-V": -1.04}, {"member": "2", "note": "[Zn with 1 tfac] + Htfac → [Zn with 2 tfac] + HF. With 1 tfac, 1 of the surface's own O has changed site. That state's energy includes this, on which the methods can differ much. With 2 tfac, 1 of the surface's own F has gone to a new site, and that state's energy includes this, on which the methods can differ much. tfac is trifluoroacetylacetonate. The whole face can rebuild to a lower form. Its own record lists a doubt.", "r²SCAN+rVV10": -0.21, "HSE06-D3(BJ)": 0.06, "ωB97M-V": -0.2}]}, {"quantity": "the energy for the atom to leave with its ligands, in eV", "methods_and_checks": ["A model of a step in thermal atomic layer etching. Materials and reagents are varied systematically, so this pair needn't be a known or workable etch. Each value is the energy of its equation's right side less the left, so a large positive one is a very unfavourable step. What isn't in square brackets is a gas. Each gas is the one written molecule, though some would condense or form dimers, as those of Al and Ga do strongly. Plane-wave PAW DFT, with no zero-point terms. Learned potentials proposed the structures, r²SCAN+rVV10 converged them, and any other method is a single point on those. RPBE has no dispersion term, so can put a state that dispersion binds, as it does a large adsorbed molecule, far too high. This sort missed our check against the temperatures at which chlorosilanes and TiCl₄ begin to etch fluoride powders, which tests only an order. Over 17 cases, the energy of an atom's whole removal from one flat face in r²SCAN+rVV10 put 28 of 38 like pairs (74%) in the measured order, where the mark was 75% and chance gives 50%. Those cases rest on seven slabs, and no other ligand or sort of surface was tested. With two or more ligands on the atom, one search alone can miss a far lower form. "], "members": [{"member": "1", "note": "[Zn with 1 tfac] → [vacancy] + ZnF(tfac). With 1 tfac, 1 of the surface's own O has changed site. That state's energy includes this, on which the methods can differ much. Around the vacancy, 1 of the surface's own O has changed site. That state's energy includes this, on which the methods can differ much. The whole face can rebuild to a lower form.", "r²SCAN+rVV10": 3.22, "HSE06-D3(BJ)": 2.84, "rev-vdW-DF2": 2.48, "RPBE": 0.58, "ωB97M-V": 3.17}, {"member": "2", "note": "[Zn with 2 tfac] → [vacancy] + Zn(tfac)₂. With 2 tfac, 1 of the surface's own F has gone to a new site, and that state's energy includes this, on which the methods can differ much. Around the vacancy, 1 of the surface's own O has changed site. That state's energy includes this, on which the methods can differ much. The whole face can rebuild to a lower form. Its own record lists a doubt.", "r²SCAN+rVV10": 2.75, "HSE06-D3(BJ)": 2.12, "rev-vdW-DF2": 1.73, "ωB97M-V": 2.68}]}, {"quantity": "the energy of the whole removal from this site, in eV", "methods_and_checks": ["A model of a step in thermal atomic layer etching. Materials and reagents are varied systematically, so this pair needn't be a known or workable etch. Each value is the energy of its equation's right side less the left, so a large positive one is a very unfavourable step. What isn't in square brackets is a gas. Each gas is the one written molecule, though some would condense or form dimers, as those of Al and Ga do strongly. Plane-wave PAW DFT, with no zero-point terms. Learned potentials proposed the structures, r²SCAN+rVV10 converged them, and any other method is a single point on those. RPBE has no dispersion term, so can put a state that dispersion binds, as it does a large adsorbed molecule, far too high. This sort missed our check against the temperatures at which chlorosilanes and TiCl₄ begin to etch fluoride powders, which tests only an order. Over 17 cases, the energy of an atom's whole removal from one flat face in r²SCAN+rVV10 put 28 of 38 like pairs (74%) in the measured order, where the mark was 75% and chance gives 50%. Those cases rest on seven slabs, and no other ligand or sort of surface was tested. With two or more ligands on the atom, one search alone can miss a far lower form. "], "members": [{"member": "1", "note": "[surface] + Htfac → [vacancy] + ZnF(tfac) + HF. Around the vacancy, 1 of the surface's own O has changed site. That state's energy includes this, on which the methods can differ much. The whole face can rebuild to a lower form.", "r²SCAN+rVV10": 2.27, "HSE06-D3(BJ)": 2.08, "rev-vdW-DF2": 1.88, "RPBE": 1.19, "ωB97M-V": 2.14}, {"member": "2", "note": "[surface] + 2 Htfac → [vacancy] + Zn(tfac)₂ + 2 HF. Around the vacancy, 1 of the surface's own O has changed site. That state's energy includes this, on which the methods can differ much. The whole face can rebuild to a lower form. Its own record lists a doubt.", "r²SCAN+rVV10": 1.59, "HSE06-D3(BJ)": 1.43, "rev-vdW-DF2": 1.37, "RPBE": 0.84, "ωB97M-V": 1.44}], "agreement": {"margin": 0.03, "all methods but RPBE": {"on_each_member's_sign": {"agree": 2, "disagree": 0}, "on_each_pair's_order": {"agree": 1, "disagree": 0}}, "all methods": {"on_each_member's_sign": {"agree": 2, "disagree": 0}, "on_each_pair's_order": {"agree": 1, "disagree": 0}}, "HSE06-D3(BJ) against r²SCAN+rVV10": {"on_each_member's_sign": {"agree": 2, "disagree": 0}, "on_each_pair's_order": {"agree": 1, "disagree": 0}, "mean_difference": -0.175, "mean_absolute_difference_as_percent_of_the_mean_size": 9.1, "mean_absolute_difference_in_changes_between_members_as_percent_of_their_mean_size": 4.4}, "rev-vdW-DF2 against r²SCAN+rVV10": {"on_each_member's_sign": {"agree": 2, "disagree": 0}, "on_each_pair's_order": {"agree": 1, "disagree": 0}, "mean_difference": -0.305, "mean_absolute_difference_as_percent_of_the_mean_size": 15.8, "mean_absolute_difference_in_changes_between_members_as_percent_of_their_mean_size": 25.0}, "ωB97M-V against r²SCAN+rVV10": {"on_each_member's_sign": {"agree": 2, "disagree": 0}, "on_each_pair's_order": {"agree": 1, "disagree": 0}, "mean_difference": -0.14, "mean_absolute_difference_as_percent_of_the_mean_size": 7.3, "mean_absolute_difference_in_changes_between_members_as_percent_of_their_mean_size": 2.9}, "RPBE against r²SCAN+rVV10": {"on_each_member's_sign": {"agree": 2, "disagree": 0}, "on_each_pair's_order": {"agree": 1, "disagree": 0}, "mean_difference": -0.915, "mean_absolute_difference_as_percent_of_the_mean_size": 47.4, "mean_absolute_difference_in_changes_between_members_as_percent_of_their_mean_size": 48.5}}}]}